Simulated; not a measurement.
{"formula": "Sr3MnSn2O9", "space_group": "P-3m1", "property": "band gap and magnetic moments under pressure", "method": {"name": "r²SCAN+U (U = 1.7 eV on Mn), from cells of slightly less and more volume with the shape and atoms relaxed, at 0 K", "program": "dft", "known_error": "In our tests of r²SCAN on nine mostly stiff crystals without moments, the gap's dE/d ln V was on average 1.0 eV from the measured one and its dE/dP 7 meV per GPa, though a soft crystal's error per GPa can be many times that, and those tests say nothing of a magnet's slopes."}, "notes": ["The slopes leave out spin–orbit coupling, which can change them.", "The remaining notes are on the crystal's structure and ground state.", "In our tests on oxides, the gap in r²SCAN with a U missed measured ones by 0.5 eV on average, and was about as often too wide as too narrow.", "r²SCAN+U can choose the wrong magnetic order, or give one to a crystal that really has none."], "caution": "Some of these results are doubtful; see the notes after them.", "values": {"gap_slope_with_pressure_meV_per_GPa": 48.7, "gap_slope_with_log_volume_eV": -8.33, "least_direct_gap_slope_with_log_volume_eV": -8.13, "log_moment_slope_with_log_volume": 0.53, "hydrostatic_bulk_modulus_GPa": 171}, "structure": {"cell": {"a": 5.617, "c": 6.883}, "sites": [["Sr", "1a", 0, 0, 0], ["Sr", "2d", "1/3", "2/3", 0.3381], ["Mn", "1b", 0, 0, 0.5], ["Sn", "2d", "1/3", "2/3", 0.8263], ["O", "3e", 0.5, 0, 0], ["O", "6i", 0.1606, 0.8394, 0.6588]], "relaxed_in": "r²SCAN+U (U = 1.7 eV on Mn)", "starting_structure": "a calculated one from the Alexandria database"}, "ground_state": {"method": "r²SCAN+U", "program": "dft", "energy_above_hull_meV_per_atom": 42, "band_gap_eV": 1.53, "band_gap_with_spin_orbit_eV": 1.53, "magnetic_order": "antiferromagnetic"}, "notes_on_the_results": {"notes": ["With 2% less and more volume (steps of 0.02 in ln V), and the shape and atoms relaxed, in the same magnetic order, the pressure changes by +3.58 and −3.26 GPa, which is a bulk modulus of 171 GPa. Each 1% of volume changes a by 0.33% and c by 0.34%.", "The r²SCAN+U gap changes by +168 meV when squeezed and by −165 meV when stretched, so dE/d ln V is −8.33 eV and dE/dP is 48.7 meV per GPa.", "The least direct gap changes by +165 meV when squeezed and by −160 meV when stretched, so its dE/d ln V is −8.13 eV and its dE/dP is 47.5 meV per GPa.", "The integral of the spin density's size, which is 0.23 μB per atom, changes by −1.00% when squeezed and by +1.13% when stretched, so d ln m/d ln V is 0.53.", "Its elastic constants didn't settle whether the structure is mechanically stable, and these results are for it with its symmetry kept."]}, "run_times": {"this_property": ["r²SCAN+U relaxation in a fixed cell, 7 runs (30 atoms, 96 k-points, spin-polarised): from 28 s (2 steps) to 98 s (3 steps) on 16 vCPUs, summing to 7.0 min.", "r²SCAN+U single point with band energies, 3 runs (30 atoms, 96 k-points, bands at 34 k-points, spin-polarised): 17 to 29 s each on 16 vCPUs (AMD EPYC), summing to 71 s.", "Together these used 2.2 vCPU-hours."]}}